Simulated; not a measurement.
{"formula": "InCl", "space_group": "Cmcm", "property": "Bader charges", "method": {"name": "r²SCAN+rVV10, with Bader's analysis of the density", "program": "our DFT code", "known_error": "In our tests on over 100 crystals, our DFT code's and VASP's mean charges of an element differed by 0.01 e in the median, and by about 0.3 e at most, in perchlorates, where our DFT code's match a calculation with all the electrons."}, "notes": ["A Bader charge is not an oxidation state: in a salt it's usually smaller, and in an alloy it also counts how the atoms share the space.", "Our own script averages the atoms' charges, and gives any maximum of the density on a bond between two like atoms of a non-metal or metalloid to those atoms.", "The remaining notes are on the crystal's structure and ground state.", "The gap of a halide in r²SCAN+rVV10 is typically 25 to 35% too narrow, by our tests."], "structure": {"cell": {"a": 4.187, "b": 12.122, "c": 4.434}, "sites": [["In", "4c", 0, 0.1075, 0.25], ["Cl", "4c", 0, 0.3395, 0.25]], "relaxed_in": "r²SCAN+rVV10", "starting_structure": "a calculated one from the Materials Project"}, "values": {"mean_charges_e": {"In": 0.75, "Cl": -0.75}, "mean_basin_volumes_Å3": {"In": 26.9, "Cl": 29.3}}, "ground_state": {"method": "r²SCAN+rVV10", "program": "our DFT code", "energy_above_hull_meV_per_atom": 7, "magnetic_order": "none"}, "notes_on_the_results": {"notes": ["The remaining notes are on the crystal's structure and ground state.", "The crystal's relaxation began in space group Cmc2_1 with 4 atoms in the primitive cell, and ended within 0.03 Å of the higher symmetry of space group Cmcm."]}, "run_times": {"this_property": ["Our DFT code, r²SCAN+rVV10 single point with Bader charges (4 atoms, 324 k-points): 12 s on 4 vCPUs (AMD EPYC)."]}}